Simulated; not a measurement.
{"formula": "Sr2IrIn8", "space_group": "P4/mmm", "property": "orbital make-up of the electronic states", "method": {"name": "r²SCAN, with Löwdin's projections of the states", "program": "our DFT code", "known_error": "In our tests on 61 crystals, our DFT code and VASP agreed within 0.05 eV on a centre and 1 point on a share nine times in ten, but another choice of orbitals often changes a share by 10 to 60% of itself, and typically moves a centre by 0.1 eV, or by 0.3 for an early metal's d and 0.7 for a metal's p."}, "notes": ["Our DFT code projects the states on free atoms' orbitals, made orthogonal by Löwdin's method, and our own script averages over energy, so counts and shares are approximate.", "A shell's centre is the mean energy of the middle 80% of its filled states, over all its element's atoms, and its marks are the means around their 10% and 90% points. Its count includes its share of the bonds, so a formally empty shell has one too.", "Energies are from the Fermi level, and states are counted down to −12 eV, or −17 for In 5s and In 5p. A shell may have gaps between its marks, so its centre is a mean and needn't be a level. Weight in a distant band can pull a mark far out, and the centre too.", "Densities of states are of both spins, and are converged to about 5%, except beside narrow peaks and in dips. Those at the Fermi level are averaged over about 0.1 eV, so beside a steep edge they take in its tail.", "The rest of the states lies in shells that aren't named, such as most elements' outer s, or in no orbital, as between the atoms. Most metals' empty p shells aren't projected on, so their neighbours' counts and shares take in part of that weight.", "The empty d shell of Sr is projected on for the shares, and not for the counts.", "The d shell of Sr is wide enough to take in part of the neighbours' states, so its weight at the Fermi level can be too high.", "These states are calculated without spin–orbit coupling, which would split In 5p and Ir 5d."], "structure": {"cell": {"a": 4.753, "c": 12.507}, "sites": [["Sr", "2g", 0, 0, 0.3043], ["Ir", "1a", 0, 0, 0], ["In", "2e", 0, 0.5, 0.5], ["In", "2h", 0.5, 0.5, 0.3006], ["In", "4i", 0, 0.5, 0.1173]], "relaxed_in": "r²SCAN", "starting_structure": "a calculated one from the Alexandria database"}, "values": {"filled_shells": {"Ir 5d": {"electrons_per_atom": 8.2, "centre_eV": -2.42, "lower_mark_eV": -4.2, "upper_mark_eV": -1.0}, "In 5s": {"electrons_per_atom": 1.3, "centre_eV": -5.23, "lower_mark_eV": -7.9, "upper_mark_eV": -2.0}, "In 5p": {"electrons_per_atom": 2.1, "centre_eV": -2.68, "lower_mark_eV": -6.7, "upper_mark_eV": -0.5}}, "states_at_the_fermi_level_per_eV_per_atom": 0.4, "mean_states_per_eV_per_atom_in_ranges_from_the_fermi_level": {"−1.5 to 0 eV": 0.54, "−0.3 to 0 eV": 0.37, "0 to 0.3 eV": 0.38, "0 to 1.5 eV": 0.43}, "shares_at_the_fermi_level_percent": {"In 5p": 55, "Sr 4d": 20, "In 5s": 13, "Ir 5d": 8, "the rest": 3}, "states_at_the_fermi_level_per_eV_per_atom_of_its_element": {"Sr 4d": 0.45, "Ir 5d": 0.37, "In 5s": 0.073, "In 5p": 0.3}}, "ground_state": {"method": "r²SCAN", "program": "our DFT code", "energy_above_hull_meV_per_atom": 57, "magnetic_order": "none"}, "notes_on_the_results": {"notes": ["Within 1.5 eV of the Fermi level the density of states, per eV and atom and averaged over about 0.1 eV, is highest (0.72) at the lower end of that range. Within 1.5 eV of the Fermi level it is lowest (0.35) at +0.25 eV."]}, "run_times": {"this_property": ["Our DFT code, r²SCAN single point with density of states, 2 runs (11 atoms, 192 k-points, 1,176-point k-mesh for the density of states): 26 to 28 s each on 16 vCPUs (AMD EPYC).", "Of these, the runs added for the analysis of the shells (methods run: r²SCAN) used 7.5 vCPU-minutes.", "Of these, the runs added for the analysis of the Fermi level (methods run: r²SCAN) used 6.9 vCPU-minutes.", "A calculation may also rest on runs that weren't added for it."]}}